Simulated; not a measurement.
{"material": "amorphous SiO₂/largely crystalline HfO₂ with an oxide layer of 75% Th and 25% Mg", "family": "dipole layers between amorphous silica and largely crystalline hafnia", "design": {"dopant": "Th", "codopant": "Mg", "share": 25}, "added_cations_1e14_per_cm2": {"Mg": 1.81, "Th": 5.44}, "method": "Learned potentials made this structure. NEP89 quenched the two films, and PET-MAD relaxed them, and then, with every mass set to 25 u, melted the middle of the stack at 5000 K, held it at 3200 K for 4.5 ps, cooled it to 1400 K in 9 ps and then to 100 K, and relaxed it. r²SCAN at 500 eV (PAW, Γ point, dipole correction) then relaxed it for up to 12 steps, towards 0.12 eV/Å. Atoms tagged 0 stayed where the potentials put them, and those tagged 2 moved as one body. The undoped stacks' and crystalline oxides' values were calculated beforehand in the DFT code, with the same PAW files. A threshold shift is the vacuum step of a blank, which is the same stack with a layer of HfO₂, less this stack's.", "check_against_measurements": "This method missed its check: for six elements, differences between mean shifts were 0.32 V off, where 0.25 was allowed and predicting no change gives 0.44. That supports a large change's direction, and not its size. The other quantities are unchecked. No measured shift was compared for Th.", "limits": "There is no silicon channel, gate metal or fixed charge, and the layer was put at the interface by hand. The potentials have no explicit long-range electrostatics. PET-MAD's energies favour large dipoles more than r²SCAN's do, so it probably exaggerates differences between layers. The slab's free faces can set its gap. The melt's height is fixed by an assumed volume for each oxide, which the added thickness mostly repeats.", "note": "This is one small glass. Its step scatters from glass to glass by 0.6 to 1.2 V, depending on the layer, so only the mean of many is a prediction. A state's shares are as the DFT code divides it among the atoms, and another division would give other shares.", "zero_of_the_shifts": "The blank only adds HfO₂ to HfO₂, which should shift nothing, yet its vacuum step lies 0.26 ± 0.05 V from that of the stack with no layer, for an unknown cause. So the zero of these shifts is unsure by about that much, and those from the blank were mostly more negative than the measured ones.", "threshold_shift_of_all_cells_V": {"mean": -0.426, "standard_error": 0.066, "cells": 126, "mean_from_the_stack_with_no_layer": -0.151}, "r2SCAN": {"vacuum_step_hafnia_less_silica_eV": -1.508, "slab_gap_eV": 3.862, "highest_filled_state_shares": {"Si": 0.04, "O": 0.94, "Hf": 0.0, "Th": 0.0, "Mg": 0.01}, "lowest_empty_state_shares": {"Si": 0.0, "O": 0.44, "Hf": 0.43, "Th": 0.13, "Mg": 0.0}, "threshold_shift_V": 0.104, "largest_force_left_eV_per_angstrom": 0.103, "dopants": {"Mg": {"effective_coordination_number": 4.05, "oxygen_bond_angstrom": 2.025, "share_of_its_oxygens_on_Si": 0.6, "share_of_its_oxygens_on_Hf": 0.3}, "Th": {"effective_coordination_number": 5.35, "oxygen_bond_angstrom": 2.315, "share_of_its_oxygens_on_Si": 0.38, "share_of_its_oxygens_on_Hf": 0.62}}, "Si_O_Si_bridges": 40, "oxygens_on_one_Si": 16, "O_O_bonds": 0}, "structure_from_the_learned_potentials": {"cell_angstrom": [10.5, 10.5, 29.0], "elements": "Si O Si O O Si Si O Si O O O O Si O Si O O O O Si O Si O O Si Si Si O O O O Si O O Si O O O Si O O O Si O Si O O O O O O O Si Si O O O O O O O Si Si Si O Si O O Si O O O Hf O O O Hf Hf O Hf O O O O O O O O O O Hf O O O Hf O O O Hf O O O O O Hf O O O Hf O Hf O Hf Hf O Hf O O O O O Hf Hf O Hf Hf O O O Hf O Hf Hf O O Hf O O O Hf O Hf Hf O O Th O Mg O O O O Th O Th O Th O O O Th Mg O Th O", "tags": "0000110001101111111110100001111010101101010011010100110011100000000011001221112122121221222111111121221122212212212212111222111122122112212221111111111111111111111111", "positions_angstrom": [[4.75, 7.036, 8.508], [2.42, 5.132, 5.762], [0.911, 1.338, 6.027], [9.968, 1.146, 5.258], [5.72, 1.501, 11.671], [7.291, 5.63, 9.144], [4.015, 5.354, 6.14], [6.361, 6.863, 8.718], [9.177, 10.267, 5.691], [0.235, 0.467, 15.107], [2.218, 1.688, 13.92], [8.077, 5.046, 7.861], [3.755, 1.157, 16.919], [4.355, 0.834, 11.026], [6.227, 4.986, 10.247], [1.61, 0.192, 14.263], [2.676, 4.778, 10.23], [8.801, 7.925, 11.985], [4.567, 0.903, 9.381], [2.11, 8.59, 9.458], [1.395, 4.66, 9.228], [4.184, 5.686, 7.749], [5.427, 6.076, 11.17], [8.884, 2.545, 7.973], [4.571, 6.675, 5.352], [6.017, 2.934, 6.115], [1.333, 4.062, 6.356], [7.25, 1.52, 11.145], [2.828, 9.953, 15.083], [1.289, 6.354, 17.826], [2.562, 6.429, 15.077], [9.097, 10.41, 7.331], [4.211, 0.08, 15.771], [2.568, 8.235, 5.371], [4.012, 9.887, 11.536], [8.727, 3.839, 7.0], [3.153, 1.913, 11.402], [7.133, 1.177, 9.538], [7.56, 3.459, 5.91], [9.525, 6.868, 10.949], [10.188, 4.301, 6.362], [8.182, 0.43, 11.913], [1.618, 2.688, 5.521], [0.97, 7.788, 8.724], [1.004, 6.165, 8.766], [2.052, 2.373, 12.462], [4.386, 8.223, 7.448], [7.896, 6.295, 14.014], [6.209, 0.022, 7.367], [9.898, 0.707, 9.713], [0.701, 8.116, 7.189], [10.209, 9.089, 5.171], [0.193, 3.95, 10.011], [2.802, 5.252, 11.764], [6.171, 10.5, 5.737], [0.667, 1.459, 7.627], [8.49, 6.034, 10.104], [2.213, 6.689, 12.161], [4.412, 7.022, 10.157], [5.818, 1.536, 5.276], [7.659, 10.104, 5.161], [1.819, 3.884, 7.877], [4.148, 8.184, 5.825], [5.887, 1.155, 8.476], [1.2, 8.951, 5.885], [4.926, 4.071, 5.722], [9.696, 1.158, 8.217], [5.078, 9.391, 5.236], [1.269, 9.878, 12.912], [7.546, 7.559, 13.061], [1.77, 10.483, 5.897], [5.759, 2.565, 7.686], [5.212, 6.745, 15.714], [4.321, 2.48, 23.415], [0.32, 9.484, 21.826], [6.491, 4.086, 20.094], [6.613, 5.863, 18.06], [2.502, 1.169, 18.53], [6.987, 7.73, 22.312], [9.72, 10.22, 18.301], [4.323, 5.979, 23.414], [3.178, 0.731, 23.837], [9.66, 7.946, 19.587], [5.62, 7.729, 23.784], [3.679, 3.069, 18.915], [0.323, 5.982, 21.826], [5.571, 9.483, 21.828], [0.716, 4.507, 16.113], [0.368, 4.23, 23.781], [8.097, 2.48, 22.023], [8.099, 5.981, 22.021], [0.461, 6.18, 19.631], [7.102, 9.37, 18.33], [9.061, 2.55, 18.433], [5.879, 4.218, 15.178], [5.576, 9.461, 19.672], [1.972, 9.706, 18.073], [1.479, 0.678, 20.202], [8.427, 4.231, 23.834], [8.102, 0.79, 18.314], [5.568, 2.482, 21.828], [3.179, 7.731, 23.836], [3.748, 5.694, 17.82], [8.249, 7.405, 16.677], [0.318, 2.479, 21.824], [9.572, 2.479, 23.411], [3.176, 4.231, 23.839], [9.045, 5.553, 19.124], [5.618, 4.23, 23.784], [9.575, 9.48, 23.415], [1.264, 2.439, 17.593], [9.572, 5.979, 23.412], [0.371, 0.732, 23.783], [6.965, 5.88, 15.787], [1.736, 4.231, 22.31], [2.849, 9.482, 22.024], [2.142, 4.366, 17.662], [5.571, 5.98, 21.827], [10.442, 7.975, 14.839], [6.305, 2.482, 17.924], [1.654, 7.752, 20.224], [8.429, 0.732, 23.839], [4.323, 9.481, 23.413], [6.986, 0.731, 22.313], [6.631, 7.638, 20.202], [5.099, 2.694, 16.183], [7.998, 7.434, 18.659], [7.497, 8.87, 13.975], [2.846, 2.482, 22.026], [2.85, 5.98, 22.024], [5.308, 2.314, 19.742], [5.619, 0.732, 23.786], [1.735, 0.73, 22.309], [0.618, 9.439, 19.591], [4.292, 0.541, 19.582], [8.098, 9.481, 22.03], [1.738, 7.731, 22.31], [1.645, 4.581, 19.81], [8.429, 7.728, 23.838], [0.37, 7.732, 23.782], [6.985, 4.231, 22.31], [6.844, 0.808, 20.095], [9.8, 3.654, 11.797], [7.856, 4.123, 18.457], [4.812, 9.307, 16.506], [2.111, 4.044, 12.683], [10.113, 10.109, 11.471], [9.937, 3.789, 13.842], [3.023, 8.329, 11.142], [6.328, 7.096, 12.044], [4.327, 8.061, 19.019], [10.224, 7.981, 9.95], [10.188, 5.764, 11.928], [4.855, 5.956, 19.615], [4.408, 5.284, 12.164], [3.204, 7.771, 16.847], [8.046, 2.934, 11.368], [0.579, 5.971, 14.274], [5.169, 1.099, 14.958], [8.25, 4.305, 16.507], [3.442, 3.76, 16.111], [8.935, 9.326, 15.629], [4.143, 5.27, 14.986], [8.231, 0.941, 16.327], [9.977, 2.704, 15.983], [0.527, 2.006, 11.974]]}, "structure_after_r2SCAN": {"cell_angstrom": [10.5, 10.5, 29.0], "elements": "Si O Si O O Si Si O Si O O O O Si O Si O O O O Si O Si O O Si Si Si O O O O Si O O Si O O O Si O O O Si O Si O O O O O O O Si Si O O O O O O O Si Si Si O Si O O Si O O O Hf O O O Hf Hf O Hf O O O O O O O O O O Hf O O O Hf O O O Hf O O O O O Hf O O O Hf O Hf O Hf Hf O Hf O O O O O Hf Hf O Hf Hf O O O Hf O Hf Hf O O Hf O O O Hf O Hf Hf O O Th O Mg O O O O Th O Th O Th O O O Th Mg O Th O", "tags": "0000110001101111111110100001111010101101010011010100110011100000000011001221112122121221222111111121221122212212212212111222111122122112212221111111111111111111111111", "positions_angstrom": [[4.75, 7.036, 8.508], [2.42, 5.132, 5.762], [0.911, 1.338, 6.027], [9.968, 1.146, 5.258], [5.676, 1.6, 11.628], [7.255, 5.598, 9.135], [4.015, 5.354, 6.14], [6.361, 6.863, 8.718], [9.177, 10.267, 5.691], [0.249, 0.266, 14.668], [2.247, 1.594, 13.762], [8.077, 5.046, 7.861], [3.907, 0.989, 16.616], [4.361, 0.848, 10.978], [6.161, 4.955, 10.207], [1.714, 0.042, 13.958], [2.707, 4.744, 10.194], [8.772, 7.912, 11.873], [4.557, 0.887, 9.339], [2.077, 8.61, 9.48], [1.415, 4.662, 9.211], [4.184, 5.686, 7.749], [5.382, 6.065, 11.126], [8.884, 2.545, 7.973], [4.571, 6.675, 5.352], [6.017, 2.934, 6.115], [1.333, 4.062, 6.356], [7.208, 1.575, 11.129], [2.907, 9.818, 14.812], [1.372, 6.21, 17.499], [2.663, 6.235, 14.844], [9.097, 10.41, 7.331], [4.338, -0.066, 15.437], [2.568, 8.235, 5.371], [4.108, 9.897, 11.516], [8.727, 3.839, 7.0], [3.121, 1.908, 11.273], [7.124, 1.167, 9.539], [7.56, 3.459, 5.91], [9.517, 6.836, 10.874], [10.188, 4.301, 6.362], [8.137, 0.51, 11.94], [1.618, 2.688, 5.521], [0.97, 7.788, 8.724], [1.039, 6.169, 8.763], [2.029, 2.347, 12.34], [4.386, 8.223, 7.448], [8.002, 6.204, 13.799], [6.209, 0.022, 7.367], [9.864, 0.691, 9.713], [0.701, 8.116, 7.189], [10.209, 9.089, 5.171], [0.2, 3.938, 9.953], [2.787, 5.244, 11.714], [6.171, 10.5, 5.737], [0.667, 1.459, 7.627], [8.449, 5.96, 10.123], [2.179, 6.666, 12.093], [4.374, 7.012, 10.142], [5.818, 1.536, 5.276], [7.659, 10.104, 5.161], [1.819, 3.884, 7.877], [4.148, 8.184, 5.825], [5.887, 1.155, 8.476], [1.2, 8.951, 5.885], [4.926, 4.071, 5.722], [9.696, 1.158, 8.217], [5.078, 9.391, 5.236], [1.495, 9.756, 12.552], [7.544, 7.504, 12.949], [1.77, 10.483, 5.897], [5.759, 2.565, 7.686], [5.319, 6.555, 15.395], [4.411, 2.311, 23.096], [0.41, 9.315, 21.508], [6.57, 3.928, 19.801], [6.706, 5.679, 17.76], [2.627, 0.982, 18.21], [7.077, 7.561, 21.994], [9.836, 10.075, 17.99], [4.413, 5.81, 23.095], [3.268, 0.562, 23.518], [9.783, 7.786, 19.243], [5.71, 7.559, 23.466], [3.805, 2.917, 18.608], [0.413, 5.813, 21.508], [5.661, 9.314, 21.51], [0.812, 4.33, 15.875], [0.458, 4.061, 23.463], [8.187, 2.311, 21.705], [8.189, 5.811, 21.703], [0.578, 6.016, 19.296], [7.244, 9.203, 18.014], [9.175, 2.399, 18.198], [6.034, 4.037, 14.849], [5.697, 9.283, 19.333], [2.079, 9.543, 17.751], [1.599, 0.503, 19.883], [8.517, 4.061, 23.516], [8.218, 0.655, 18.064], [5.658, 2.312, 21.509], [3.269, 7.562, 23.517], [3.842, 5.552, 17.521], [8.388, 7.19, 16.411], [0.408, 2.31, 21.505], [9.662, 2.31, 23.093], [3.266, 4.062, 23.521], [9.147, 5.387, 18.854], [5.708, 4.06, 23.465], [9.665, 9.31, 23.096], [1.401, 2.249, 17.267], [9.662, 5.81, 23.093], [0.461, 0.562, 23.465], [7.057, 5.696, 15.536], [1.826, 4.061, 21.992], [2.939, 9.312, 21.706], [2.278, 4.191, 17.329], [5.661, 5.811, 21.508], [10.586, 7.947, 14.611], [6.428, 2.325, 17.624], [1.768, 7.582, 19.909], [8.519, 0.563, 23.52], [4.413, 9.311, 23.095], [7.076, 0.561, 21.995], [6.73, 7.474, 19.898], [5.238, 2.536, 15.855], [8.111, 7.236, 18.377], [7.509, 8.792, 13.883], [2.936, 2.312, 21.707], [2.94, 5.81, 21.706], [5.416, 2.135, 19.423], [5.709, 0.563, 23.467], [1.825, 0.56, 21.991], [0.745, 9.267, 19.267], [4.415, 0.363, 19.256], [8.188, 9.312, 21.712], [1.827, 7.561, 21.992], [1.778, 4.432, 19.491], [8.518, 7.558, 23.52], [0.46, 7.562, 23.464], [7.075, 4.061, 21.992], [6.954, 0.638, 19.796], [9.765, 3.644, 11.688], [7.959, 3.957, 18.184], [4.956, 9.156, 16.144], [2.107, 4.008, 12.618], [10.026, 10.094, 11.48], [9.934, 3.734, 13.703], [2.895, 8.452, 11.243], [6.291, 7.08, 11.988], [4.457, 7.891, 18.674], [10.177, 7.96, 9.871], [10.212, 5.754, 11.849], [4.923, 5.77, 19.318], [4.387, 5.274, 12.174], [3.345, 7.602, 16.518], [7.986, 2.997, 11.29], [0.596, 5.88, 14.167], [5.252, 0.968, 14.6], [8.37, 4.137, 16.246], [3.594, 3.609, 15.789], [9.035, 9.189, 15.473], [4.271, 5.1, 14.561], [8.34, 0.825, 16.078], [10.069, 2.532, 15.71], [0.496, 1.982, 11.893]]}, "run_times": ["melt and quench of 2 cells with the learned potential PET-MAD, 64 runs (166 atoms): 3,061 to 6,061 s each on 4 vCPUs (AMD EPYC, Intel Xeon).", "r²SCAN relaxation, 127 runs (166 atoms): 162 to 914 s each on 16 vCPUs (AMD EPYC, Intel Xeon).", "HSE06 single point, 4 runs (166 atoms): 492 to 948 s each on 16 vCPUs (AMD EPYC, Intel Xeon)."]}